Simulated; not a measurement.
{"formula": "CoBO3", "space_group": "R-3c", "property": "point defect", "of": {"defect": "O vacancy"}, "method": {"name": "DD-RSH-CAM supercell at one k-point, with the atoms held where r²SCAN left them after a search in PBEsol, and corrected for its size", "program": "VASP 6.6.1, with our DFT code for the band gap and the permittivities, and pydefect 0.10.1 for the correction", "known_error": "Seven anion vacancies' levels were 0.2 eV from measured ones on average."}, "notes": ["VASP then ran DD-RSH-CAM on four of the defect's structures and on the perfect cell, with the atoms held. Those are the states that were stable in r²SCAN or might become so, and the hybrid hasn't tested any other charge. The valence-band top is the perfect cell's highest level, moved by r²SCAN's step from its k-point to the true top, and the gap of 5.1 eV is DD-RSH-CAM's by our DFT code. DD-RSH-CAM's share of exact exchange falls from 100% at short range to 15% at long range, which is the inverse of the crystal's electronic permittivity, and is half way between at 0.3 Å. Where a band edge is made of d levels whose shell isn't full, DD-RSH-CAM's gap can be far too wide: by 1 to 3 eV in the monoxides from MnO to NiO (Liu et al., 2020, J. Phys.: Condens. Matter 32, 015502). In our tests it is 0.7 eV too wide in TiO₂, whose shell is empty, and in LiCoO₂, whose cobalt has no moment, it is 6.5 eV where HSE06 gives 4.2.", "The host's Co may turn high-spin beside a defect, which wasn't sought, so lower states may have been missed.", "The remaining notes are on the crystal's structure and ground state.", "The gap in r²SCAN is typically 20 to 30% too narrow, by our tests."], "caution": "Some of these results are doubtful; see the notes after them.", "structure": {"cell": {"a": 4.448, "c": 13.652}, "sites": [["Co", "6b", 0, 0, 0], ["B", "6a", 0, 0, 0.25], ["O", "18e", 0.3086, 0, 0.25]], "relaxed_in": "r²SCAN", "starting_structure": "a calculated one from the Open Quantum Materials Database"}, "values": {"stable_charges": null, "transition_levels": null}, "ground_state": {"method": "r²SCAN", "program": "our DFT code", "energy_above_hull_meV_per_atom": 42, "magnetic_order": "none"}, "notes_on_the_results": {"notes": ["Charges from +2 to −2 were calculated, in a supercell of 110 atoms whose images lie 9.5 Å apart. There, at one mean-value k-point, away from Γ, VASP relaxed 13 defect structures with PBEsol, and then, with r²SCAN, the best at each charge that the defect held. A relaxation stops, often at its first step in the second functional, once it is predicted to gain under 4 meV more in the first or 8 meV in the second, and that gain is counted. One that runs out of steps may have up to 50 meV left. The size correction (after Kumagai and Oba) uses a static permittivity of 8.8.", "Its levels in DD-RSH-CAM aren't settled, since not every run finished soundly.", "Counting from the valence-band top, the study from r²SCAN's energies, in HSE06's gap of 3.3 eV, has (+2/+1) at 0.36 eV; (+1/0) at 2.35 eV; (0/−1) at 2.37 eV. That puts (+2/+1) 2.90 eV, (+1/0) 0.91 eV and (0/−1) 0.89 eV below HSE06's conduction-band bottom.", "These further numbers aren't settled. DD-RSH-CAM has only a state at a charge of +2, and so no level."]}, "run_times": {"this_property": ["Our DFT code, r²SCAN DFPT permittivity and Born charges with their ground state (10 atoms, 320 k-points, further k-points of its own for the field's response): 21 s on 16 vCPUs (Intel Xeon).", "Our DFT code, RPA@r²SCAN dielectric matrix at one q-point with its ground state (10 atoms, 9 k-points, 700 empty bands, 150 eV screening cutoff): 9 s on 4 vCPUs (Intel Xeon).", "Our DFT code, DD-RSH-CAM single point (10 atoms, 200 k-points): 31 s on 16 vCPUs (Intel Xeon).", "Our DFT code, DD-RSH-CAM's screened stand-in single point with band energies (10 atoms, 200 k-points, bands at 2 k-points): 43 s on 16 vCPUs (Intel Xeon).", "Our DFT code, r²SCAN single point (10 atoms, 100 k-points): 5 s on 4 vCPUs (Intel Xeon).", "Our DFT code, HSE06 single point with band energies (10 atoms, 200 k-points, bands at 2 k-points): 50 s on 16 vCPUs (Intel Xeon).", "Our DFT code, r²SCAN single point with band energies (10 atoms, 245 k-points, bands at 4 k-points): 5 s on 4 vCPUs (Intel Xeon).", "Our DFT code, r²SCAN DFPT Γ-point phonons, permittivity and Born charges with their ground state (10 atoms, 320 k-points, further k-points of its own for the field's response): 26 s on 16 vCPUs (Intel Xeon).", "pydefect, finite-size charge corrections, 16 runs: 2 to 3 s each on 4 vCPUs, summing to 42 s.", "Its runs, timed or not, include those on the perfect crystal, and the semilocal search for the defect's structures."]}}